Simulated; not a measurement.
{"formula": "BaLaAuSeS2", "space_group": "Cmcm", "property": "point defect", "of": {"defect": "Ba vacancy"}, "method": {"name": "HSE06 supercell at one k-point, with the atoms held where r²SCAN+rVV10 left them after a search in PBEsol, and corrected for its size", "program": "VASP 6.6.1, with our DFT code for the band gap and the permittivities, and pydefect 0.10.1 for the correction", "known_error": "This sort of defect wasn't checked systematically, but donors' levels deeper than 0.1 eV were 0.3 eV from measured ones on average, and anion vacancies' 0.5 eV; it binds localised holes less deeply than our study in r²SCAN, by up to 2 eV in the widest gaps."}, "notes": ["Charges from +2 to −2 were calculated, in a supercell of 60 atoms whose images lie 10.9 Å apart. There, at one mean-value k-point, away from Γ, VASP relaxed 27 defect structures with PBEsol, and then, with r²SCAN+rVV10, the best at each charge that the defect held. A relaxation stops, often at its first step in the second functional, once it is predicted to gain under 4 meV more in the first or 8 meV in the second, and that gain is counted. One that runs out of steps may have up to 50 meV left. The size correction (after Kumagai and Oba) uses a static permittivity of 12.2 to 19.1 by axis.", "Only the nearest neighbours are listed, so longer bonds may be left out.", "The remaining notes are on the crystal's structure and ground state.", "The gap in r²SCAN+rVV10 is typically 20 to 30% too narrow, by our tests."], "caution": "Some of these results are doubtful; see the notes after them.", "structure": {"cell": {"a": 4.231, "b": 13.939, "c": 10.941}, "sites": [["Ba", "4c", 0, 0.2414, 0.25], ["La", "4a", 0, 0, 0], ["Au", "4c", 0, 0.5334, 0.25], ["Se", "4c", 0, 0.9139, 0.25], ["S", "8f", 0, 0.3636, 0.5637]], "relaxed_in": "r²SCAN+rVV10", "starting_structure": "a calculated one from the Open Quantum Materials Database"}, "values": {"host_band_gap_eV": 2.43, "stable_charges": null, "transition_levels": [{"charges": "+2/-2", "above_valence_band_eV": null, "below_conduction_band_eV": null}]}, "ground_state": {"method": "r²SCAN+rVV10", "program": "our DFT code", "energy_above_hull_meV_per_atom": 44, "magnetic_order": "none"}, "notes_on_the_results": {"notes": ["VASP then ran HSE06 on three of the defect's structures and on the perfect cell, with the atoms held. Those are the states that were stable in r²SCAN or might become so, and the hybrid hasn't tested any other charge. The valence-band top is the perfect cell's highest level, moved by r²SCAN's step from its k-point to the true top, and the gap of 2.4 eV is HSE06's by our DFT code. These values leave out spin–orbit coupling, which narrows the ground state's gap by 0.02 eV.", "As the Fermi level rises through the gap, the defect's charge seems to go from +2 to −2. (+2/−2) isn't settled: at a charge of +1, its electron might trap itself in so polar a crystal, and no distortion that would trap it was calculated. The charge of +2 may not be stable at all, since the state at a charge of −1 may lie lower. The charge of −2 may not be stable at all, since the state at a charge of +1 may lie lower.", "Counting from the valence-band top, the study from r²SCAN+rVV10's energies, in the same gap, has (+2/−1) unsettled at 0.05 eV; (−1/−2) at 0.39 eV. That study's energy at a charge of −1 isn't plain r²SCAN's, whose self-interaction tends to spread a carrier. The trapped hole's energy is taken from its orbital, as calculated in the same structure without that carrier. Not all of that study's levels are settled.", "At a charge of −2, its 2 nearest Se (at first 3.20 Å away) move about 0.1 Å inwards, its 6 nearest S (at first 3.28 to 3.83 Å away) move about 0.1 Å outwards, and its 2 nearest Au (at first 3.59 Å away) move about 0.05 Å inwards. At a charge of +2, one Se atom nearby moves 2.6 Å towards the site, and then has 1 S at 2.27 Å and 1 Se at 2.46 Å.", "In HSE06 some of the charge is in a band at a charge of −1, so that state is left out.", "With self-interaction taken out, the study in r²SCAN traps a hole 0.39 eV from the valence-band top, at a charge of −1. Methods can differ by half an eV or more on such a carrier, even on one structure.", "At a charge of 0 or above, the vacancy's holes can bond the anions around it in many ways. So further starting structures brought those anions together, or moved one towards the empty site. The most promising new structures, if any, were also relaxed in r²SCAN+rVV10, and count where it finds them clearly lower. A still lower one isn't ruled out. Much of the conduction-band bottom lies on La, whose 4f levels r²SCAN+rVV10 misplaces, so the defect's levels are less sure than usual.", "These further numbers aren't settled. A state at a charge of −1 isn't counted, since some of the charge is in a band. If it is counted, then by HSE06's own states, at +2, −1 and −2, (+2/−1) lies 0.15 eV above the valence-band top, and (−1/−2) lies 0.20 eV above the valence-band top. The energy of so spread a hole depends on the cell. At its one k-point, the perfect crystal's highest filled level lies 0.15 eV below the valence-band top, and the hole gains up to 0.08 eV by exchange with itself.", "HSE06 often makes so wide a gap too narrow, by a few tenths of an eV or, in the widest, by over 2 eV, so levels may lie further from one edge or both than is given, and one just inside the true gap may be missed."]}, "run_times": {"this_property": ["Our DFT code, r²SCAN single point, 2 runs (12 atoms): 14 s (48 k-points) and 22 s (144 k-points) on 4 vCPUs (AMD EPYC).", "Our DFT code, r²SCAN single point with band energies (12 atoms, 48 k-points, bands at 52 k-points): 9 s on 16 vCPUs (AMD EPYC).", "Our DFT code, r²SCAN single point with band energies, 2 runs (12 atoms, 48 k-points, bands at 8 k-points): 10 to 19 s each on 4 vCPUs (AMD EPYC).", "Our DFT code, HSE06 single point with band energies (12 atoms, 48 k-points, bands at 2 k-points): 3.4 min on 16 vCPUs (AMD EPYC).", "Our DFT code, r²SCAN single point with band energies (12 atoms, 81 k-points, bands at 4 k-points): 12 s on 4 vCPUs (AMD EPYC).", "Our DFT code, r²SCAN DFPT Γ-point phonons, permittivity and Born charges with their ground state (12 atoms, 81 k-points, further k-points of its own for the field's response): 57 s on 16 vCPUs (AMD EPYC).", "pydefect, finite-size charge corrections, 27 runs: 2 to 6 s each on 4 vCPUs, summing to 73 s.", "Its runs, timed or not, include those on the perfect crystal, and the semilocal search for the defect's structures."]}}